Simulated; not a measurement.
{"formula": "TiNi4Pt", "space_group": "F-43m", "property": "relaxed structure and formation energy", "method": {"name": "r²SCAN", "program": "dft", "known_error": "On magnetic metals in our tests, it missed measured formation enthalpies by 0.08 eV per atom and volumes by 2% on average. Its competing phases and elements may have used any of our builds. Put on one zero, their energies agreed within 0.13 meV per atom in nine of ten, but about one magnetic run in fifty ended in another state."}, "notes": ["A learned potential took the relaxation's first steps, and DFT finished it. No distortion of lower symmetry was looked for, except any that an order of spins or orbitals brings, so the crystal may be unstable against one.", "The values with spin–orbit coupling rest on a further run, with no atom moved and the spins started along c. All the others leave it out.", "The hull is built from a list of measured and predicted phases of these elements, in the same method. Most of those were relaxed by a learned potential and then loosely by DFT, which in a few left the potential's cell as it was.", "In our tests the cohesive energies of 22 transition metals missed by 0.4 eV per atom on average, and a compound carries its elements' errors in proportion.", "The states at the Fermi level are averaged over about 0.1 eV.", "The formation energy is relative to ω-Ti (lower in r²SCAN than its usual form), ferromagnetic fcc Ni and fcc Pt.", "Our list of phases has no other structure of this formula, so none was compared."], "caution": "Some of these results are doubtful; see the notes after them.", "structure": {"cell": {"a": 6.596}, "sites": [["Ti", "4a", 0, 0, 0], ["Ni", "16e", 0.6245, 0.6245, 0.6245], ["Pt", "4c", 0.25, 0.25, 0.25]], "relaxed_in": "r²SCAN", "before_relaxation": {"source": "a calculated one from the Alexandria database", "space_group": "F-43m", "cell": {"a": 6.663}, "sites": [["Ti", "4a", 0, 0, 0], ["Ni", "16e", 0.6246, 0.6246, 0.6246], ["Pt", "4c", 0.25, 0.25, 0.25]]}}, "values": {"formation_energy_eV_per_atom": -0.396, "energy_above_hull_meV_per_atom": 48, "cohesive_energy_eV_per_atom": 5.23, "band_gap_eV": 0.0, "states_at_fermi_level_per_eV_per_atom": 0.71, "unenhanced_sommerfeld_coefficient_mJ_per_K2_per_mol_of_atoms": 1.66, "density_g_per_cm3": 11.05, "volume_Å3_per_atom": 11.96, "magnetic_order": "ferromagnetic", "kind_of_order_is_decided_in_this_method": true, "net_moment_μB_per_formula_unit": 1.26, "formation_energy_with_spin_orbit_eV_per_atom": -0.394, "band_gap_with_spin_orbit_eV": 0.0, "states_at_fermi_level_with_spin_orbit_per_eV_per_atom": 0.72, "dimensions_of_bonding": 3, "is_polar": false, "nearest_neighbours_Å": {"Ni–Ni": 2.32, "Ni–Pt": 2.73, "Ti–Ni": 2.74}, "neighbours": {"Ti": "12 Ni at 2.74 Å and 4 Pt at 2.86 Å", "Ni": "6 Ni (3 at 2.32 and 3 at 2.34 Å), 3 Pt at 2.73 Å and 3 Ti at 2.74 Å [icosahedron]", "Pt": "12 Ni at 2.73 Å and 4 Ti at 2.86 Å"}, "lowest_mixture_of_other_formulas": [{"formula": "TiNi2Pt", "space_group": "Cmcm", "share_of_atoms": 0.667, "formation_energy_eV_per_atom": -0.666, "structure_is_by_analogy": true}, {"formula": "Ni", "share_of_atoms": 0.333}], "energy_above_that_mixture_meV_per_atom": 48}, "notes_on_the_results": {"notes": ["DFT often gives a metal weak moments that the real one lacks, so this one's may not be real."]}, "run_times": {"relaxation_and_ground_state": ["The learned potential PET-OMat, first guess at the structure, which DFT may not use (6 atoms): 10 s on 4 vCPUs (AMD EPYC).", "r²SCAN single point, 11 runs: from 7 s (6 atoms, 9×9×9 k-mesh, light settings) to 52 s (12 atoms, 432 k-points, spin-polarised, light settings) on 4 vCPUs (AMD EPYC), summing to 3.8 min.", "r²SCAN single point (12 atoms, 432 k-points, spin-polarised, light settings): 15 s on 16 vCPUs (AMD EPYC).", "r²SCAN relaxation (6 atoms, 8×8×8 k-mesh, spin-polarised, 5 steps): 21 s on 4 vCPUs (AMD EPYC).", "r²SCAN single point with band energies (6 atoms, 11×11×11 k-mesh, bands at 108 k-points, spin-polarised): 22 s on 4 vCPUs (AMD EPYC).", "r²SCAN single point with density of states (6 atoms, 7×7×7 k-mesh, 14×14×14 k-mesh for the density of states, spin-polarised): 20 s on 4 vCPUs (AMD EPYC).", "r²SCAN+SOC single point with density of states (6 atoms, 7×7×7 k-mesh, 14×14×14 k-mesh for the density of states): 29 s on 16 vCPUs (AMD EPYC).", "Together these used 32 vCPU-minutes."]}}